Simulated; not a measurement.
{"formula": "LaCuSe2", "space_group": "P2_1/c", "property": "band gap", "method": {"name": "HSE06, without phonons or spin–orbit coupling, but for the values that name the coupling", "program": "dft", "known_error": "In our tests on 80 compounds of Cu or Ag, HSE06 missed the measured gap by 0.35 eV on average, and was usually too narrow."}, "values": {"band_gap_eV": 1.72, "gap_type": "direct", "valence_top_at": "Γ", "conduction_bottom_at": "Γ", "least_direct_gap_eV": 1.72, "band_gap_with_spin_orbit_eV": 1.69}, "structure": {"cell": {"a": 6.853, "b": 7.596, "c": 7.24, "beta": 97.26}, "sites": [["La", "4e", 0.191, 0.0503, 0.2999], ["Cu", "4e", 0.4314, 0.6571, 0.452], ["Se", "4e", 0.0901, 0.7249, 0.4985], ["Se", "4e", 0.4088, 0.1144, 0.7229]], "relaxed_in": "r²SCAN", "starting_structure": "a measured one from the Crystallography Open Database"}, "ground_state": {"method": "r²SCAN", "program": "dft", "energy_above_hull_meV_per_atom": 0, "band_gap_eV": 1.2, "magnetic_order": "none"}, "notes_on_the_results": {"notes": ["The gap with spin–orbit coupling is HSE06's, less the 0.03 eV that the coupling takes from the gap in r²SCAN on this structure."]}, "run_times": {"this_property": ["HSE06 single point with band energies (16 atoms, 40 k-points, bands at 1 k-point): 61 s on 16 vCPUs (AMD EPYC).", "r²SCAN+SOC single point with band energies (16 atoms, 36 k-points, with a search for the band edges over many further k-points): 26 s on 16 vCPUs (AMD EPYC).", "Together these used 23 vCPU-minutes.", "Of these, the runs added for a study of the band edges with spin–orbit coupling (methods run: r²SCAN+SOC) used 6.9 vCPU-minutes.", "A calculation may also rest on runs that weren't added for it."]}}